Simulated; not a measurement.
{"property": "segregation of a dopant, solute or vacancy to a planar fault", "host": "Rh", "host_structure": "fcc", "fault": "coherent twin boundary on (1 1 1)", "guest": "Co on a site of Rh", "series": ["Guests on sites of Rh at the coherent twin boundary on (1 1 1) in fcc Rh"], "definition": "A segregation energy is that of the cell with the guest at a site, less that with it at the reference, 8.8 Å from the fault's middle. A negative one means that the fault binds the guest.", "method": "r²SCAN, with plane waves and PAW, in a fixed periodic cell of 192 sites, in which the faults lie 18 Å apart and the guest 9.3 Å from its images. The learned potential PET-MAD, which knows no charge, relaxed 15 starts, with the guest or its neighbours pushed off each site. r²SCAN relaxed every atom, from each ideal site, keeping each start's symmetry. The plane waves faded out smoothly about a cutoff of 510 eV, with Gaussian smearing of 0.2 eV, and energies are taken to zero width. It was relaxed on 4×4×1 k-points, and its energy is on 7×7×2. The DFT code's search for lower electronic states ran on each final structure, on the coarser mesh, and included magnetic ones. PBEsol and RPBE repeated the main sites as single points on r²SCAN's structures, at 390 and 390 eV. The structures were scaled by 0.995 for PBEsol and 1.014 for RPBE, which brings the pure host to that functional's own volume. There is no spin–orbit coupling, and no vibration or temperature. Neighbours are listed out to 3.28 Å, or to 1.22 times the nearest one's distance if that is more.", "known_errors": "No segregation energy has been checked directly. The changes that they imply in an intrinsic fault's energy missed their check against four measured alloys of Cu and Ag, with 5 to 10% of solute: all fell, as measured, but the median error was 75% (8 mJ/m²), and the three of Cu fell too far. Wider or longer cells, or denser k-meshes, moved the energies of ten substitutional solutes in nonmagnetic elemental metals by 0.005 eV (5%) on average, and at most by 0.02. Larger cells weren't tried in compounds. A search with three times the starts and no symmetry changed one of 13 cases drawn at random, none of them an interstitial, by over 0.01 eV. That was Ni in TiN, by 0.06, which can leave its site in several directions. A metal's expansion is an estimate, corrected by the finer mesh's stress and a guessed stiffness, and can differ by 0.05 Å from its relaxed structure's.", "segregation_energy_on_the_site_nearest_the_fault's_middle_eV": {"r2SCAN": -0.054, "PBEsol": -0.061, "RPBE": -0.056}, "agreement": "The methods agree on the sign. They span 0.007, or 12% of their mean size.", "lowest_site_near_the_fault": {"height_ang": -2.2, "segregation_energy_eV": {"r2SCAN": -0.055, "PBEsol": -0.034, "RPBE": -0.039}}, "sites": [{"height_ang": 0.0, "segregation_energy_eV": {"r2SCAN": -0.054, "PBEsol": -0.061, "RPBE": -0.056}, "r2SCAN": {"without_the_guest": {"stacking": "hexagonal", "neighbours_ang": "6 Rh at 2.688, 6 Rh at 2.693", "bader_charge_e": -0.01}, "neighbours_ang": "6 Rh at 2.662, 6 Rh at 2.668", "move_off_the_site_ang": 0.0, "bader_charge_e": 0.48, "moment_muB": 2.19, "segregation_on_the_coarser_mesh_eV": -0.066}}, {"height_ang": -2.2, "segregation_energy_eV": {"r2SCAN": -0.055, "PBEsol": -0.034, "RPBE": -0.039}, "r2SCAN": {"without_the_guest": {"stacking": "cubic", "neighbours_ang": "3 Rh at 2.682, 6 Rh at 2.688, 3 Rh at 2.693", "bader_charge_e": 0.01}, "neighbours_ang": "6 Rh at 2.661, 6 Rh at 2.667", "move_off_the_site_ang": 0.01, "bader_charge_e": 0.5, "moment_muB": 2.16, "segregation_on_the_coarser_mesh_eV": -0.07}}, {"height_ang": -4.39, "segregation_energy_eV": {"r2SCAN": -0.004}, "r2SCAN": {"without_the_guest": {"stacking": "cubic", "neighbours_ang": "3 Rh at 2.682, 9 Rh at 2.688", "bader_charge_e": 0.0}, "neighbours_ang": "9 Rh at 2.663, 3 Rh at 2.668", "move_off_the_site_ang": 0.0, "bader_charge_e": 0.49, "moment_muB": 2.14, "segregation_on_the_coarser_mesh_eV": -0.007}}, {"height_ang": -6.58, "segregation_energy_eV": {"r2SCAN": 0.002}, "r2SCAN": {"without_the_guest": {"stacking": "cubic", "neighbours_ang": "12 Rh at 2.688", "bader_charge_e": 0.0}, "neighbours_ang": "9 Rh at 2.665, 3 Rh at 2.669", "move_off_the_site_ang": 0.0, "bader_charge_e": 0.49, "moment_muB": 2.13, "segregation_on_the_coarser_mesh_eV": -0.004}}, {"height_ang": -8.78, "role": "the reference", "stands_at_eV": 0.0, "r2SCAN": {"without_the_guest": {"stacking": "cubic", "neighbours_ang": "12 Rh at 2.688", "bader_charge_e": 0.0}, "neighbours_ang": "12 Rh at 2.666", "move_off_the_site_ang": 0.0, "bader_charge_e": 0.49, "moment_muB": 2.14}}], "change_in_the_fault's_energy_for_each_percent_of_those_sites_mJ_per_m2": {"about": "It's an estimate for dilute guests spread at random, with no segregation. One part sums the energies on the 5 atomic planes of Rh nearest the fault, and is uncertain by about 0.6, from the reference alone. The other is from the fault's own stress, as each per cent changes the lattice by −0.046%, taken as alike along all axes.", "r2SCAN": -4.0, "its_parts": {"from_the_sites": -4.4, "from_the_lattice": 0.3}}, "relaxation_volume_at_the_reference_from_the_cell's_pressure_r2SCAN_ang3": -1.9, "clean_fault_r2SCAN": {"energy_mJ_per_m2": 118, "expansion_along_the_normal_ang": 0.0, "volume_for_each_site_ang3": 13.73}, "perfect_crystal_r2SCAN": {"space_group": "Fm-3m (225)", "unstrained_cell_to_which_the_indices_refer": {"a_ang": 3.801, "b_ang": 3.801, "c_ang": 3.801, "alpha": 90.0, "beta": 90.0, "gamma": 90.0}, "bulk_modulus_at_fixed_shape_and_sites_GPa": 281}, "structures_r2SCAN": {"about": "The atoms are those nearest the guest, in Å from it, with z along the fault's normal.", "cell_ang": [[8.063, -4.655, 0.0], [0.0, 9.311, 0.0], [0.0, 0.0, 35.118]], "at_a_height_of_0.0_ang": ["Co 0.000 0.000 0.000", "Rh -1.330 0.768 -2.174", "Rh -1.330 0.768 2.174", "Rh 0.000 -1.536 -2.174", "Rh 0.000 -1.536 2.174", "Rh 1.330 0.768 -2.174", "Rh 1.330 0.768 2.174", "Rh 1.330 2.313 0.000", "Rh 2.668 -0.004 0.000", "Rh -1.338 -2.308 0.000", "Rh 1.338 -2.308 0.000", "Rh -2.668 -0.004 0.000", "Rh -1.330 2.313 0.000", "Rh -2.686 -1.551 -2.196", "Rh -2.686 -1.551 2.196", "Rh 2.686 -1.551 -2.196", "Rh 2.686 -1.551 2.196", "Rh 0.000 3.102 -2.196", "Rh 0.000 3.102 2.196", "Rh -1.343 -0.775 -4.378", "Rh -1.343 -0.775 4.378", "Rh 0.000 1.550 -4.378", "Rh 0.000 1.550 4.378", "Rh 1.343 -0.775 -4.378", "Rh 1.343 -0.775 4.378", "Rh 4.028 0.777 -2.194", "Rh 4.028 0.777 2.194", "Rh -2.687 3.100 -2.194", "Rh -2.687 3.100 2.194", "Rh -1.341 -3.877 -2.194"], "at_the_reference": ["Co 0.000 0.000 0.000", "Rh 1.332 2.307 0.000", "Rh 2.664 0.000 0.000", "Rh -1.332 -2.307 0.000", "Rh 1.332 -2.307 0.000", "Rh -2.664 0.000 0.000", "Rh -1.332 2.307 0.000", "Rh 1.334 0.770 -2.178", "Rh -1.334 -0.770 2.178", "Rh 1.334 -0.770 2.178", "Rh 0.000 -1.540 -2.178", "Rh 0.000 1.540 2.178", "Rh -1.334 0.770 -2.178", "Rh 2.685 1.550 2.189", "Rh -2.685 -1.550 -2.189", "Rh 0.000 -3.100 2.189", "Rh 2.685 -1.550 -2.189", "Rh -2.685 1.550 2.189", "Rh 0.000 3.100 -2.189", "Rh 1.342 0.775 4.386", "Rh -1.342 -0.775 -4.386", "Rh 0.000 -1.550 4.386", "Rh 1.342 -0.775 -4.386", "Rh -1.342 0.775 4.386", "Rh 0.000 1.550 -4.386", "Rh -4.030 -0.778 2.191", "Rh 2.689 3.101 -2.191", "Rh -2.689 -3.101 2.191", "Rh 4.030 0.778 -2.191", "Rh -1.341 -3.879 -2.191"]}, "run_times": ["r²SCAN relaxation of the perfect crystal, in the DFT code (1 atoms): 13 s on 8 vCPUs (AMD EPYC).", "r²SCAN relaxation of a fault, with single points of it and of the perfect crystal, in the DFT code (16 atoms): 461 s on 16 vCPUs (AMD EPYC).", "a search of a guest's sites and forms on the learned potential PET-MAD (192 atoms): 62 s on 16 vCPUs (Intel Xeon).", "r²SCAN runs of the wide cell without a guest, in the DFT code, 2 runs (192 atoms): 203 to 958 s each on 16 vCPUs (AMD EPYC).", "r²SCAN relaxation and single point of a guest at one site, in the DFT code, 4 runs (192 atoms): 2,378 to 4,381 s each on 32 vCPUs (AMD EPYC, AMD EPYC 9755, Intel Xeon).", "r²SCAN relaxation and single point of a guest at one site, in the DFT code (192 atoms): 6,395 s on 16 vCPUs (Intel Xeon).", "PBEsol search for the perfect crystal's volume, in the DFT code (1 atoms): 7 s on 8 vCPUs (AMD EPYC).", "PBEsol single points on r²SCAN's structures, in the DFT code, 2 runs (192 atoms): 749 to 1,598 s each on 16 vCPUs (AMD EPYC, Intel Xeon).", "PBEsol single points on r²SCAN's structures, in the DFT code (192 atoms): 1,585 s on 32 vCPUs (Intel Xeon).", "RPBE search for the perfect crystal's volume, in the DFT code (1 atoms): 8 s on 8 vCPUs (AMD EPYC).", "RPBE single points on r²SCAN's structures, in the DFT code, 2 runs (192 atoms): 654 to 1,402 s each on 16 vCPUs (AMD EPYC, Intel Xeon).", "RPBE single points on r²SCAN's structures, in the DFT code (192 atoms): 869 s on 32 vCPUs (AMD EPYC)."]}